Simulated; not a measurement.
{"formula": "Bi2Sb3", "space_group": "Cm", "property": "relaxed structure and formation energy", "method": {"name": "r²SCAN+rVV10", "program": "dft"}, "notes": ["A learned potential took the relaxation's first steps, and DFT finished it. No distortion of lower symmetry was looked for, except any that an order of spins or orbitals brings, so the crystal may be unstable against one.", "The values with spin–orbit coupling rest on a further run, with no atom moved. All the others leave it out. In our tests on four compounds of Pb, formation energies lay 0.12 eV per atom below measured enthalpies on average without the coupling, and 0.03 below with it.", "The hull is built from a list of measured and predicted phases of these elements, in the same method. Most of those were relaxed by a learned potential and then loosely by DFT, which in a few left the potential's cell as it was.", "Without spin–orbit coupling, which lowers free atoms of Tl, Pb, Bi and Po, the cohesive energy is too high.", "A label such as Bi1 counts that element's sites, in the structure's order.", "The formation energy is relative to rhombohedral Bi and rhombohedral Sb.", "Our list of phases has no other structure of this formula, so none was compared."], "caution": "Some of these results are doubtful; see the notes after them.", "values": {"formation_energy_eV_per_atom": -0.005, "energy_above_hull_meV_per_atom": null, "cohesive_energy_eV_per_atom": 2.7, "band_gap_eV": 0.0, "states_at_fermi_level_per_eV_per_atom": null, "unenhanced_sommerfeld_coefficient_mJ_per_K2_per_mol_of_atoms": null, "density_g_per_cm3": 7.95, "volume_Å3_per_atom": 32.72, "magnetic_order": "none", "formation_energy_with_spin_orbit_eV_per_atom": 0.019, "band_gap_with_spin_orbit_eV": 0.0, "states_at_fermi_level_with_spin_orbit_per_eV_per_atom": null, "dimensions_of_bonding": 3, "is_polar": true, "nearest_neighbours_Å": {"Sb–Sb": 2.91, "Bi–Sb": 2.99}, "neighbours": {"Bi1": "6 Sb (3 at 3.00, 2 at 3.43 and 1 at 3.46 Å) [octahedron, uneven bonds, angles 78 to 96°]", "Bi2": "6 Sb (3 at 2.99 to 3.01 and 3 at 3.44 to 3.47 Å) [octahedron, uneven bonds, angles 79 to 96°]", "Sb1": "6 Sb (3 at 2.91, 2 at 3.44 and 1 at 3.53 Å) [octahedron, uneven bonds, angles 77 to 96°]", "Sb2": "1 Sb at 2.91 Å and 4 Bi (2 at 3.00 and 2 at 3.43 Å)", "Sb3": "2 Sb at 2.91 and 3.44 Å and 4 Bi (2 at 3.00 to 3.01 and 2 at 3.43 to 3.47 Å)", "Sb4": "6 Bi (3 at 2.99 to 3.00 and 3 at 3.44 to 3.46 Å) [octahedron, uneven bonds, angles 79 to 96°]"}, "lowest_mixture_of_other_formulas": null, "energy_above_that_mixture_meV_per_atom": null}, "structure": {"cell": {"a": 7.637, "b": 22.05, "c": 4.645, "beta": 123.2}, "sites": [["Bi", "4b", 0, 0.0998, 0], ["Bi", "4b", 0.001, 0.3013, -0.0004], ["Sb", "2a", 0.5058, 0, 0.0121], ["Sb", "2a", 0.9611, 0, 0.4013], ["Sb", "4b", 0.4698, 0.0972, 0.4015], ["Sb", "4b", 0.4694, 0.2992, 0.4031]], "relaxed_in": "r²SCAN+rVV10", "before_relaxation": {"source": "a guess, made by putting other elements into another crystal's structure, and relaxing or resizing it with learned potentials", "space_group": "Cm", "cell": {"a": 7.647, "b": 22.063, "c": 4.722, "beta": 122.79}, "sites": [["Bi", "4b", 0, 0.0998, 0], ["Bi", "4b", 0.0026, 0.3006, 0.0017], ["Sb", "2a", 0.5029, 0, 0.0052], ["Sb", "2a", 0.9563, 0, 0.3854], ["Sb", "4b", 0.4671, 0.0974, 0.3871], ["Sb", "4b", 0.4668, 0.2997, 0.3919]]}}, "notes_on_the_results": {"notes": ["The strongest bonds, judged by their lengths, form a three-dimensional network, which would be layers without the Bi–Sb bonds of 3.43 Å or more.", "The relaxed crystal is itself among the listed phases, one built by analogy with a form of Sc₅Bi₄Sb.", "No moments survive from a start with parallel spins.", "It has no gap, as the valence and conduction bands overlap, by at least 0.11 eV.", "With spin–orbit coupling it has no gap, as the valence and conduction bands overlap by at least 0.23 eV. Without it there is none, as they overlap by at least 0.11 eV. The two overlaps come from different k-points, so a change in them needn't all be the coupling's.", "Its bands, in r²SCAN+rVV10, touch or overlap only slightly, and that functional can close a real gap.", "No value is given for the states at the Fermi level or the Sommerfeld coefficient, since the k-mesh may be too coarse for them."], "on_the_method": {"known_error": "On compounds with a large volume per atom in our tests, it missed measured formation enthalpies by 0.06 eV per atom and volumes by 1.7% on average. Its competing phases and elements may have used any of our builds. Put on one zero, their energies agreed within 0.13 meV per atom in nine of ten, but about one magnetic run in fifty ended in another state."}}, "run_times": {"relaxation_and_ground_state": ["The learned potential PET-MAD, first guess at the structure, which DFT may not use (10 atoms): 13 s on 4 vCPUs (AMD EPYC).", "r²SCAN+rVV10 single point, 3 runs (10 atoms): from 11 s (40 k-points, light settings) to 25 s (36 k-points, spin-polarised) on 4 vCPUs (AMD EPYC), summing to 59 s.", "r²SCAN+rVV10 relaxation, 2 runs (10 atoms): 19 s (60 k-points, 9 steps) and 24 s (135 k-points, 6 steps) on 16 vCPUs (AMD EPYC).", "r²SCAN+rVV10 single point with band energies, 3 runs (10 atoms, 80 k-points): from 11 s (bands at 34 k-points) to 23 s (bands at 126 k-points) on 16 vCPUs (AMD EPYC), summing to 51 s.", "r²SCAN+rVV10 single point with density of states (10 atoms, 60 k-points, 480-point k-mesh for the density of states): 31 s on 16 vCPUs (AMD EPYC).", "r²SCAN+rVV10+SOC single point with density of states (10 atoms, 60 k-points, 480-point k-mesh for the density of states): 60 s on 16 vCPUs (AMD EPYC).", "r²SCAN+rVV10+SOC single point with band energies (10 atoms, 60 k-points, bands at 12 k-points): 26 s on 16 vCPUs (AMD EPYC).", "Together these used 61 vCPU-minutes."]}}